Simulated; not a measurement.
{"formula": "GdBiCr2O8", "space_group": "Imm2", "property": "band gap", "method": {"name": "HSE06, without phonons or spin–orbit coupling, but for the values that name the coupling", "program": "dft", "known_error": "In our tests on 44 magnetic insulators of 3d metals, HSE06 missed the measured gap, mostly an edge of absorption, by 0.7 eV on average, and was usually too wide."}, "notes": ["The least direct gap is taken within one spin.", "HSE06 can hold up moments and open a false gap in a compound that is really a metal, as many with one d electron or a mixed valence are.", "That is with the moments along c, and is only an estimate, since a magnet's band edges may be other states in the two methods.", "Coordinates of k are in the reciprocal axes of the conventional cell.", "The remaining notes are on the crystal's structure and ground state.", "r²SCAN+U can choose the wrong magnetic order, or give one to a crystal that really has none.", "With a U, an order of the d orbitals can distort a crystal far more than it really does."], "values": {"band_gap_eV": 1.9, "gap_type": "indirect, but nearly direct", "valence_top_at": "zone-boundary point k = (0, 1, 0)", "conduction_bottom_at": "zone-boundary point k = (0.5, 0.5, 0)", "least_direct_gap_eV": 1.92, "least_direct_gap_at": "zone-boundary point k = (0, 1, 0)", "band_gap_with_spin_orbit_eV": 1.88, "sizes_of_the_largest_moments_within_atomic_spheres_μB": {"Gd": 6.89, "Cr": 0.79}}, "structure": {"cell": {"a": 7.204, "b": 7.267, "c": 6.393}, "sites": [["Gd", "2a", 0, 0, 0], ["Bi", "2b", 0, 0.5, 0.2733], ["Cr", "2a", 0, 0, 0.5002], ["Cr", "2b", 0, 0.5, 0.7585], ["O", "4c", 0.1776, 0, 0.6732], ["O", "4c", 0.3221, 0, 0.0738], ["O", "4d", 0, 0.1775, 0.3252], ["O", "4d", 0, 0.3131, 0.9075]], "relaxed_in": "r²SCAN+U (U = 1 eV on Cr)", "starting_structure": "a calculated one, made by putting other elements into a structure from the Materials Project or the Crystallography Open Database and relaxing it with the learned potential PET-OMat"}, "ground_state": {"method": "r²SCAN+U", "program": "dft", "energy_above_hull_meV_per_atom": 44, "band_gap_eV": 0.31, "band_gap_with_spin_orbit_eV": 0.29, "magnetic_order": "ferrimagnetic"}, "notes_on_the_results": {"notes": ["Both edges belong to the minority spin.", "The gap with spin–orbit coupling is HSE06's, less the 0.02 eV that the coupling takes from the gap in r²SCAN+U on this structure.", "The coupling changes the ground state's gap by at most a third, and on average narrows its direct gaps by under a third of the least one, so the bands are taken not to be inverted by it.", "The remaining notes are on the crystal's structure and ground state.", "The crystal's relaxation began in space group I-4m2 with 12 atoms in the primitive cell, and didn't keep that symmetry."]}, "run_times": {"this_property": ["HSE06 single point with band energies, 2 runs (12 atoms, 45 k-points, spin-polarised): 39 s (bands at 1 k-point) and 40 s (bands at 7 k-points) on 16 vCPUs (AMD EPYC)."]}}